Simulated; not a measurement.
{"formula": "Nd2Ir7", "space_group": "R-3m", "property": "orbital make-up of the electronic states", "method": {"name": "r²SCAN, with Löwdin's projections of the states", "program": "our DFT code", "known_error": "In our tests on 61 crystals, our DFT code and VASP agreed within 0.05 eV on a centre and 1 point on a share nine times in ten, but another choice of orbitals often changes a share by 10 to 60% of itself, and typically moves a centre by 0.1 eV, or by 0.3 for an early metal's d and 0.7 for a metal's p."}, "notes": ["Our DFT code projects the states on free atoms' orbitals, made orthogonal by Löwdin's method, and our own script averages over energy, so counts and shares are approximate.", "A shell's centre is the mean energy of the middle 80% of its filled states, over all its element's atoms, and its marks are the means around their 10% and 90% points. Its count includes its share of the bonds, so a formally empty shell has one too.", "Energies are from the Fermi level, and states are counted down to −12 eV, or −17 for Nd 5d. A shell may have gaps between its marks, so its centre is a mean and needn't be a level. Weight in a distant band can pull a mark far out, and the centre too.", "Densities of states are of both spins, and are converged to about 5%, except beside narrow peaks and in dips. Those at the Fermi level are averaged over about 0.1 eV, so beside a steep edge they take in its tail.", "The rest of the states lies in shells that aren't named, such as most elements' outer s, or in no orbital, as between the atoms. Most metals' empty p shells aren't projected on, so their neighbours' counts and shares take in part of that weight.", "The d shell of Nd is wide enough to take in part of the neighbours' states, so its weight in the filled states and at the Fermi level can be too high.", "These states are calculated without spin–orbit coupling, which would split Ir 5d.", "The remaining notes are on the crystal's structure and ground state.", "Nd is calculated as trivalent, with its 4f electrons held in the core, so their moment and levels are left out. Its PAW file is pslibrary's, regenerated with an added f projector that was set by agreement with VASP.", "The ground state's values with spin–orbit coupling are our DFT code's without it, plus the changes that VASP finds in r²SCAN, since our DFT code can't add it with our PAW files that hold 4f electrons in the core."], "values": {"filled_shells": {"Nd 5d": {"electrons_per_atom": 2.2, "centre_eV": -2.83, "lower_mark_eV": -5.7, "upper_mark_eV": -0.6}, "Ir 5d": {"electrons_per_atom": 7.9, "centre_eV": -3.04, "lower_mark_eV": -5.6, "upper_mark_eV": -0.6}}, "states_at_the_fermi_level_per_eV_per_atom": 0.84, "mean_states_per_eV_per_atom_in_ranges_from_the_fermi_level": {"−1.5 to 0 eV": 1.23, "−0.3 to 0 eV": 1.01, "0 to 0.3 eV": 0.72, "0 to 1.5 eV": 0.62}, "shares_at_the_fermi_level_percent": {"Ir 5d": 85, "Nd 5d": 7, "the rest": 8}, "states_at_the_fermi_level_per_eV_per_atom_of_its_element": {"Nd 5d": 0.28, "Ir 5d": 0.92}}, "structure": {"cell": {"a": 5.333, "c": 39.358}, "sites": [["Nd", "6c", 0, 0, 0.3526], ["Nd", "6c", 0, 0, 0.4499], ["Ir", "3a", 0, 0, 0], ["Ir", "6c", 0, 0, 0.1115], ["Ir", "6c", 0, 0, 0.2222], ["Ir", "9d", 0.5, 0, 0.5], ["Ir", "18h", 0.1659, 0.8341, 0.9424]], "relaxed_in": "r²SCAN", "starting_structure": "a calculated one from the Materials Project"}, "ground_state": {"method": "r²SCAN", "program": "our DFT code", "energy_above_hull_meV_per_atom": 17, "magnetic_order_without_4f_moments": "none"}, "notes_on_the_results": {"notes": ["Within 1.5 eV of the Fermi level the density of states, per eV and atom and averaged over about 0.1 eV, is highest (1.49) at −0.70 eV. Within 1.5 eV of the Fermi level it is lowest (0.50) at +0.60 eV."]}, "run_times": {"this_property": ["Our DFT code, r²SCAN single point with density of states (18 atoms, 8×8×8 k-mesh, 14×14×14 k-mesh for the density of states): 1.8 min on 16 vCPUs (AMD EPYC)."]}}